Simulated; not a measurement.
{"formula": "KCaCoCl5", "space_group": "C2/c", "property": "refractive index and optical absorption", "method": {"name": "r²SCAN+U+rVV10 by independent particles, moved to HSE06's gap, without excitons, local fields, phonons or spin–orbit coupling", "program": "dft", "known_error": "We have no test on magnets, and in our tests on 54 other crystals with direct gaps over 1.2 eV, it missed the refractive index measured below the gap by 3% on average."}, "notes": ["In a magnet one shift for all transitions is crude, and those within an ion's own shell, which colour many such crystals, are missing.", "The onsets share the error of HSE06's gap. In our tests on 44 magnetic insulators of 3d metals, HSE06 missed the measured gap, mostly an edge of absorption, by 0.7 eV on average, and was usually too wide.", "The remaining notes are on the crystal's structure and ground state.", "In our tests on five chlorides and bromides, the gap in r²SCAN with a U was up to 1.5 eV too narrow.", "r²SCAN+U+rVV10 can choose the wrong magnetic order, or give one to a crystal that really has none."], "caution": "The crystal's structure or ground state is in some doubt; see the notes after the results.", "values": {"refractive_index_at_long_wavelengths": 1.64, "electronic_permittivity": 2.68, "refractive_index_at_589_nm": 1.66, "refractive_index_at_589_nm_by_polarisation": {"nearly perpendicular to the bc plane": 1.65, "along b": 1.66, "at 8° from c": 1.67}, "birefringence_at_long_wavelengths": 0.019, "birefringence_at_589_nm": 0.02, "abbe_number": 42, "onset_of_direct_absorption_at_1_per_μm_eV": 4.86, "onset_above_band_gap_eV": 0.03, "onset_of_direct_absorption_at_10_per_μm_eV": 5.68, "direct_absorption_at_589_nm_per_μm": 0, "efficiency_of_an_ideal_solar_cell_0.5_μm_thick_by_direct_absorption_percent": 0.0}, "structure": {"cell": {"a": 8.725, "b": 11.749, "c": 9.507, "beta": 112.68}, "sites": [["K", "4e", 0, 0.3503, 0.25], ["Ca", "4a", 0, 0, 0], ["Co", "4e", 0, 0.6828, 0.25], ["Cl", "4e", 0, 0.0934, 0.25], ["Cl", "8f", 0.1249, 0.2085, 0.6267], ["Cl", "8f", 0.1756, 0.4306, 0.9401]], "relaxed_in": "r²SCAN+U+rVV10 (U = 2.3 eV on Co)", "starting_structure": "a calculated one from the Alexandria database"}, "ground_state": {"method": "r²SCAN+U+rVV10", "program": "dft", "energy_above_hull_meV_per_atom": 40, "magnetic_order": "antiferromagnetic", "kind_of_order_is_decided_in_this_method": false}, "notes_on_the_results": {"notes": ["Every transition is moved up by 1.05 eV, which makes the least direct gap 4.86 eV, as in HSE06. The band gap in HSE06 is 4.83 eV, and without phonons nothing is absorbed between the two.", "The transition across r²SCAN+U+rVV10's least direct gap is weak: its Kane energy 2|p|²/m is 0.13 eV, as a mean over polarisations. That is summed over the 3 transitions within about 0.03 eV of the lowest. The first transition at that point whose mean Kane energy is 1 eV or more lies 2.96 eV higher.", "The polarisations' onsets lie close together: their spread, from where one reaches 1 per μm to where all do, is 0.06 eV.", "Up to 12 eV, the mean ε₂, smoothed by 0.1 eV, has peaks of 0.39 at 5.0 eV, 0.64 at 5.8 eV, 3.3 at 8.3 eV and 4.0 at 10.1 eV.", "The remaining notes are on the crystal's structure and ground state.", "The magnetic order is undecided, since the lowest states are too close to rank with confidence.", "The gap depends on the order: in r²SCAN+U+rVV10 and on the same k-points, another state, with a net moment of 3.0 μB per formula unit, has a gap that is 0.08 eV narrower."]}, "run_times": {"this_property": ["HSE06 single point with band energies (32 atoms, 8 k-points, bands at 5 k-points, spin-polarised): 2.2 min on 32 vCPUs (Intel Xeon).", "r²SCAN+U+rVV10 single point with independent-particle optics (32 atoms, 48 k-points, 24-point k-mesh for the optics, 341 bands, k·p interpolation between the k-points, spin-polarised): 5.6 min on 16 vCPUs (Intel Xeon).", "r²SCAN+U+rVV10 single point with independent-particle optics (32 atoms, 48 k-points, 1 k-point for the optics, 118 empty bands, spin-polarised): 4.2 min on 16 vCPUs (Intel Xeon).", "Together these used 3.8 vCPU-hours."]}}